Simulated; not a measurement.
{"formula": "Ca2HfZrAs4", "space_group": "P2/m", "property": "band gap", "method": {"name": "HSE06, without phonons or spin–orbit coupling", "program": "dft", "known_error": "In our tests HSE06 closed several narrow gaps, of up to 0.3 eV, and an optical one of 0.75 eV. A zero can also be false where the real crystal has a lower symmetry."}, "structure": {"cell": {"a": 6.848, "b": 3.953, "c": 7.15, "beta": 108.61}, "sites": [["Ca", "1a", 0, 0, 0], ["Ca", "1e", 0.5, 0.5, 0], ["Hf", "1f", 0, 0.5, 0.5], ["Zr", "1g", 0.5, 0, 0.5], ["As", "2m", 0.2395, 0, 0.7245], ["As", "2n", 0.2562, 0.5, 0.2744]], "relaxed_in": "r²SCAN", "starting_structure": "a calculated one from the Alexandria database"}, "values": {"band_gap_eV": 0.0}, "ground_state": {"method": "r²SCAN", "program": "dft", "energy_above_hull_meV_per_atom": 1, "band_gap_eV": 0.0, "band_gap_with_spin_orbit_eV": 0.0, "magnetic_order": "none"}, "run_times": {"this_property": ["HSE06 single point with band energies (8 atoms, 80 k-points, bands at 4 k-points): 1.7 min on 16 vCPUs (AMD EPYC)."]}}